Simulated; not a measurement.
{"formula": "Y3MnIr8", "space_group": "R3m", "property": "relaxed structure and formation energy", "method": {"name": "r²SCAN", "program": "dft", "known_error": "On magnetic metals in our tests, it missed measured formation enthalpies by 0.08 eV per atom and volumes by 2% on average. Its competing phases and elements may have used any of our builds. Put on one zero, their energies agreed within 0.13 meV per atom in nine of ten, but about one magnetic run in fifty ended in another state."}, "notes": ["A learned potential took the relaxation's first steps, and DFT finished it. No distortion of lower symmetry was looked for, except any that an order of spins or orbitals brings, so the crystal may be unstable against one.", "The values with spin–orbit coupling rest on a further run, with no atom moved and the spins started along c. All the others leave it out.", "The hull is built from a list of measured and predicted phases of these elements, in the same method. Most of those were relaxed by a learned potential and then loosely by DFT, which in a few left the potential's cell as it was.", "In our tests the cohesive energies of 22 transition metals missed by 0.4 eV per atom on average, and a compound carries its elements' errors in proportion.", "The states at the Fermi level are averaged over about 0.1 eV.", "A label such as Y1 counts that element's sites, in the structure's order.", "The formation energy is relative to hcp Y (ferromagnetic in r²SCAN, unlike the real metal; the moments lower that metal by about 40 meV per Y atom), antiferromagnetic δ-Mn (lower in r²SCAN than its usual form) and fcc Ir.", "Our list of phases has no other structure of this formula, so none was compared.", "A non-collinear magnetic order, of which none was calculated, may be lower.", "r²SCAN can give a metal moments that are too large, or that the real one lacks, and can choose the wrong order."], "values": {"formation_energy_eV_per_atom": -0.678, "energy_above_hull_meV_per_atom": 58, "cohesive_energy_eV_per_atom": 6.73, "band_gap_eV": 0.0, "states_at_fermi_level_per_eV_per_atom": 0.76, "unenhanced_sommerfeld_coefficient_mJ_per_K2_per_mol_of_atoms": 1.8, "density_g_per_cm3": 14.76, "volume_Å3_per_atom": 17.43, "magnetic_order": "antiferromagnetic", "kind_of_order_is_decided_in_this_method": true, "net_moment_μB_per_formula_unit": 0.0, "formation_energy_with_spin_orbit_eV_per_atom": -0.687, "band_gap_with_spin_orbit_eV": 0.0, "states_at_fermi_level_with_spin_orbit_per_eV_per_atom": 0.83, "dimensions_of_bonding": 3, "is_polar": true, "nearest_neighbours_Å": {"Ir–Ir": 2.62, "Mn–Ir": 2.98, "Y–Ir": 3.01}, "neighbours": {"Y1": "12 Ir (3 at 3.01, 3 at 3.09 and 6 at 3.13 Å), 3 Mn at 3.18 Å and 1 Y at 3.31 Å", "Y2": "12 Ir (3 at 3.10, 6 at 3.11 and 3 at 3.13 Å) and 4 Y (3 at 3.29 and 1 at 3.31 Å)", "Y3": "12 Ir (6 at 3.04, 3 at 3.13 and 3 at 3.24 Å), 1 Mn at 3.21 Å and 3 Y at 3.29 Å", "Mn": "12 Ir (3 at 2.98, 3 at 3.08 and 6 at 3.15 Å) and 4 Y (3 at 3.18 and 1 at 3.21 Å)", "Ir1": "6 Ir (3 at 2.62 and 3 at 2.64 Å), 3 Mn at 3.08 Å and 3 Y at 3.09 Å [icosahedron]", "Ir2": "6 Ir at 2.66 Å and 6 Y (3 at 3.10 and 3 at 3.13 Å) [icosahedron]", "Ir3": "6 Ir (3 at 2.64, 2 at 2.65 and 1 at 2.66 Å), 1 Mn at 2.98 Å and 5 Y (2 at 3.11, 2 at 3.13 and 1 at 3.24 Å) [icosahedron]", "Ir4": "6 Ir (1 at 2.62, 4 at 2.65 and 1 at 2.66 Å), 4 Y (1 at 3.01, 2 at 3.04 and 1 at 3.13 Å) and 2 Mn at 3.15 Å [icosahedron]"}, "lowest_mixture_of_other_formulas": [{"formula": "YIr2", "space_group": "Fd-3m", "share_of_atoms": 0.75, "formation_energy_eV_per_atom": -0.872, "structure_is_from": "the Materials Project"}, {"formula": "MnIr", "space_group": "P4/mmm", "share_of_atoms": 0.139, "formation_energy_eV_per_atom": -0.471, "structure_is_by_analogy": true}, {"formula": "MnIr7", "space_group": "Fm-3m", "share_of_atoms": 0.111, "formation_energy_eV_per_atom": -0.144, "structure_is_from": "Alexandria"}], "energy_above_that_mixture_meV_per_atom": 58}, "structure": {"cell": {"a": 5.29, "c": 25.89}, "sites": [["Y", "3a", 0, 0, 0], ["Y", "3a", 0, 0, 0.1277], ["Y", "3a", 0, 0, 0.5085], ["Mn", "3a", 0, 0, 0.6324], ["Ir", "3a", 0, 0, 0.3152], ["Ir", "3a", 0, 0, 0.8155], ["Ir", "9b", 0.1671, 0.8329, 0.3981], ["Ir", "9b", 0.1667, 0.8333, 0.8998]], "relaxed_in": "r²SCAN", "before_relaxation": {"source": "a calculated one from the Alexandria database", "space_group": "R3m", "cell": {"a": 5.326, "c": 26.051}, "sites": [["Y", "3a", 0, 0, 0], ["Y", "3a", 0, 0, 0.1279], ["Y", "3a", 0, 0, 0.5089], ["Mn", "3a", 0, 0, 0.6334], ["Ir", "3a", 0, 0, 0.3153], ["Ir", "3a", 0, 0, 0.8156], ["Ir", "9b", 0.1671, 0.8329, 0.3981], ["Ir", "9b", 0.1666, 0.8334, 0.8999]]}}, "run_times": {"relaxation_and_ground_state": ["The learned potential PET-OMat, first guess at the structure, which DFT may not use (12 atoms): 6 s on 4 vCPUs (AMD EPYC).", "r²SCAN single point, 2 runs (12 atoms, spin-polarised): 13 s (49 k-points) and 30 s (256 k-points, light settings) on 4 vCPUs (AMD EPYC).", "r²SCAN single point, 6 runs (spin-polarised): from 17 s (12 atoms, 500 k-points) to 2.6 min (24 atoms, 256 k-points) on 16 vCPUs (Intel Xeon), summing to 5.5 min.", "r²SCAN relaxation (12 atoms, 196 k-points, spin-polarised, 4 steps): 27 s on 16 vCPUs (Intel Xeon).", "r²SCAN single point with band energies (24 atoms, 256 k-points, bands at 182 k-points, spin-polarised): 5.5 min on 16 vCPUs (Intel Xeon).", "r²SCAN single point with density of states (24 atoms, 64 k-points, 512-point k-mesh for the density of states, spin-polarised): 2.6 min on 16 vCPUs (Intel Xeon).", "r²SCAN+SOC single point with density of states (24 atoms, 64 k-points, 512-point k-mesh for the density of states): 3.1 min on 16 vCPUs (Intel Xeon).", "Together these used 4.6 vCPU-hours."]}}